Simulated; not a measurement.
{"film": "MoSi2", "face": "tetragonal MoSi₂(110)", "precursor": "MoCl4", "co_reactants": ["SiH2I2"], "about": "A calculated cycle of thermal atomic layer deposition (ALD), in growth on one face of the film itself, so it says nothing of nucleation on another material. Its values are calculated, and use a measurement only where they say so. The precursor and the process may never have been tried, and volatility wasn't calculated. * marks an adsorbed species, (g) a gas and (s) a solid. Formulas show which atoms are joined, and no multiple bonds.", "caveat": "In rev-vdW-DF2's tests of this slab with Cl, CO and an adatom, a finer k-mesh than the energies' moved an energy of adsorption by up to 0.005 eV (0.2%), a wider cell (where the site was the same) by 0.007 eV (0.3%), and more held layers by 0.04 eV (2.1%), where the percentages are of those energies' mean size. The film is taken to be this form of the crystal, though it may grow in another, or be amorphous.", "series": ["Thermal ALD on tetragonal MoSi₂(110) with SiH2I2, in which the metal's precursor changes", "Thermal ALD on tetragonal MoSi₂(110) from MoCl4, in which the co-reactant changes", "Thermal ALD from MoCl4 and SiH2I2, in which the film or its face changes"], "conditions": "MoCl4 at 10 Pa for 2 s, then SiH2I2 at 100 Pa for 10 s, each followed by 5 s in vacuum. Single MoCl4 units are in equilibrium with larger molecules, which are taken to land as such units with no barrier.", "method": {"slab": "The slab was cut from the crystal at rev-vdW-DF2's lattice (a = 3.215, c = 7.867 Å), and is 6.8 Å thick, with its lowest 50% of atoms held and Mo and Si outermost. In rev-vdW-DF2 its surface energy is 8% above that of the lowest face that was tried, (112), at chemical potentials midway between those of the film's equilibria with its two neighbouring solids.", "dft": "Plane-wave PAW DFT in our DFT code. Each adsorbed fragment and each step was calculated alone on a slab about 11 to 14 Å wide. Learned potentials proposed poses and paths, and rev-vdW-DF2 gave the structures and the adsorbates' harmonic vibrations. r²SCAN+rVV10, optB88-vdW and RPBE are single points on those. optB88-vdW is close kin to rev-vdW-DF2, so their agreement shows little. RPBE has no dispersion, and can leave a molecule unbound on those structures, which acts as a false barrier to its landing, so its kinetics means little for bulky precursors.", "network": "The steps were listed by rule: the loss of each ligand, the scissions of small fragments, chosen transfers of H and of ligands, and the ways to volatile products. A step outside that list may be faster. A metal complex or silane that any of our cycles doses is taken only in the pose in which it lands, even where a step makes it on the face. Some have a form that is lower by 0.2 to about 2 eV, so such a step can be far too slow.", "rates": "Harmonic transition-state theory, on the adsorbates' own modes less a saddle's lowest, with those under 50 cm⁻¹ raised to that, and ideal gases with their full entropy. There's no tunnelling, and equivalent paths count once. Diffusion and a molecule's landing in its adsorbed state are assumed to have no barrier. An atom joins or leaves a solid, with no barrier, as a bare adatom. On a flat face a lone one usually lies well above the solid, so the last ligand may leave more easily at a real step or island. A metal atom can also do so with one of the face's O, as at a kink, and in a further run with one halogen. Either can give etching, which may or may not be real. Where DFT's layers of a compound film's own elements, or of Al or Zn, gather into islands, atoms also pass straight between those and the solids, which can speed etching as well as growth, though a step's values are a lone adatom's. Other atoms first have to leave theirs.", "simulation": "Our own mean-field rate equations, with 15 sites a nm² and nothing fitted to measurements, ran from the clean face for up to 100 cycles. Residues can go on building up for thousands, so even a growth that isn't marked as still changing may later fall, or stop. By-products never return, one with a metal, Si or B but no C or H leaves no faster than its vapour pressure in that functional allows (where it isn't also a reactant, and the calculated solids and 100 Pa of O2 can make it up; RPBE's is often many powers of ten above the others', and can give false etching), and the face keeps its structure. In a cycle, residues stay on top and block the face, and a solid that their chemical potentials favour is only noted. The precursor was also run by itself, on the steps that all its cycles on this face share, and once more with its metal's carbides, nitrides, oxides and phosphides free to grow and one atomic layer of the film within reach. Any carbon of its own can also become graphite, with no barrier, in a third such run, and in no other. In those three its own O, and its N except on a nitride, are crowded as its other fragments are. No other solid has a surface of its own, so the model can miss the growth of an oxide that ends a real window. The cycles ended sooner only where they repeated exactly, or were very slow to integrate. Any others are marked as still changing if their deposit varied by over 5% plus 0.005 atoms a nm² in the last 30, unless they swing. A swing's mean can depend on the time steps. The metal and each calculated compound of the film's two elements can grow, with no barrier to nucleation or to mixing, though a bare metal atom reaches a compound only through its pure solid, and one atomic layer of the earlier film can react in each cycle, or in the whole of a reactant's run by itself. Many windows rest on that depth. Si or B that nothing takes up stays adsorbed, so its dose limits itself by assumption. Bare foreign adatoms that are under 1e-20 a site name no solid, unless the face also holds islands of them, or bare carbon chains.", "crowding": "A fragment's binding weakens as in DFT's layers of it, or of one with the same two or more atoms other than H, and steeply beyond the densest, which a small cell can make too sharp for a large ligand. Any other, and NH3, is raised by the layer's spreading pressure times its van der Waals footprint, and if it's volatile by at most its binding. Any attraction in DFT's layers is left out, unless single atoms gather into islands. A gas with a calculated vapour pressure counts as volatile above 1e-4 Pa, a sharp switch that can itself start or stop the growth. Only this cycle's own layers lend their curves, so another cycle on this face may crowd the same fragment differently. A molecule that may lie on top of the layer takes almost no room, so one that evaporates slowly can pile up past a layer. A metal complex's saddle is raised as its reactants are, and any other by the mean of its two sides. There are no hydrogen bonds between unlike species, so NH3 and H2O are hindered too much. In 5678 of our rev-vdW-DF2 calculations of a fragment or a saddle in a layer of another, made after this rule was chosen, the mean rise was 0.52 eV, and 0.80 eV by this rule, whose mean error was 0.50 eV (77% of the rises' mean size). 40% of those layers were of O, CO, Cl or F, and 75% on pure metals. A full layer can jam, since a step's products need their whole size in it, which can give a false lack of growth. Growth can be very sensitive to those sizes: making one residue 7% smaller cut one cycle's a hundredfold, and giving fragments that differ only in H their own sizes, in place of one, moved some onsets by over 200 K, in several functionals alike. The model also assumes that H crowds only H, that bare metal atoms crowd only each other, that a co-reactant's own O, N, halogen, Si, B, Al or Zn species crowd only each other (but for O beside a halide or oxide precursor), and that all the rest crowd each other. In DFT's layers those groups do crowd each other. The assumption stands in for a real layer's defects and for reactions on top of it, so the groups' amounts can add up to more than a real face holds. One further run has a single group."}, "checks_against_measurements": ["This model missed our pass mark against published processes (70% of each outcome right, and temperatures within 50 K, better than guessing their median and 75% in order). So did an earlier version, whose cases guided its changes. It ran at its own doses, on flat faces, and is fitted to no case, but wasn't built blind to any. Growth counted, self-limited or not, at any temperature that the paper tried, unless one foreign solid stayed favoured. The figures are rev-vdW-DF2's. Its new cases are too few for a pass. Of 6 processes that grew the metal, it grew it in 3, but all of those are just old cases with one more dose. In 6 that grew an oxide or a nitride, it grew no metal, but nothing else either. For 7 precursors, its temperatures of decomposition were a mean 219 K from the published ones (42% of the absolute temperature; +162 K with its sign), or 120 K (23%; +40 K) if their carbon can become graphite, against 85 K for guessing their median. Many of the published ones are only upper bounds, and one is disputed. On the old cases, which are no test of the changes, it grew the metal in 19 of the 24 that did (RPBE in 4, and rev-vdW-DF2 in 2 if every adsorbate crowds every other), and wrongly in 3 of the 11 that didn't. It was off by 78 K (16%; +58 K) in 18 lowest reported temperatures of growth, against 47 K for guessing, and by 267 K (50%; +255 K) in 8 of decomposition, or 126 K (24%; +37 K) with graphite, against 86 K. Temperatures outside 50 to 650 °C count as those ends, and without graphite 9 of the 15 precursors didn't decompose below 650 °C. Most of the processes that grew the metal burn the ligands of Ru, Rh or Ir, and none confirms the model's growth from a chloride, or of a silicide or an aluminide.", "The model also missed our pass mark on published processes for Co, Cu, Ni, Pt, W and four nitrides, with no silicide or aluminide among them. They were listed beforehand, but the model was then changed after runs on closely related cycles, and a few weren't calculated. In rev-vdW-DF2 it grew the metal in 13 of 15 that did (7 if every adsorbate crowds every other, and 4 in RPBE), though two of those were only a Cu precursor's own decomposition. The count stayed at 13 until more of nitrogen's steps were added, which made it 14, but that came after these results had been seen, so the gain is no test. It grew the metal in just 2 of 12 more that had been set aside as poorer tests. It grew a conducting nitride in 2 of 10 that did, and only from 450 °C. Of 28 that gave an oxide, another nitride or nothing, it wrongly grew the conductor in 11 (4 with that crowding), and nothing in 14. With O₂ or O₃ as the only co-reactant, all 12 processes of Co, Cu, Ni and W really gave oxides, but it gave the metal in 7. It was off by a mean 122 K (23% of the absolute temperature; +89 K with its sign) in 11 lowest reported temperatures of growth, most of all on the nitrides, against 79 K for guessing their median. In 11 temperatures of decomposition, many only bounds and none on Cu or Ni, it was off by 264 K (51%; +264 K), or 135 K (26%; +84 K) with graphite, against 66 K. Those figures count as 650 °C the 2 that didn't grow below that, and the 7 that didn't decompose (1 with graphite).", "Against the tabulated enthalpies of 26 whole reactions of 12 precursors (halides, carbonyls and RuO₄), for each molecule of precursor, the mean absolute error was 1.57 eV (47% of the mean size) in rev-vdW-DF2, 1.59 (47%) in r²SCAN+rVV10, 1.94 (57%) in optB88-vdW and 1.76 (52%) in RPBE. Every one was too far uphill in every method, so the methods' spread doesn't show this error. VASP repeated three of them in all but RPBE, and was a further 0.05 to 0.36 eV uphill (2% to 13% of the error). In rev-vdW-DF2, 93 differences between them of over 0.3 eV (5.1 on average) were 15% off, and 95% had the right sign. So rev-vdW-DF2 missed our pass mark (0.5 eV and 15%). For 3 that burn two precursors' ligands, the mean absolute error was 5.53 eV (8.9% of the mean size) in rev-vdW-DF2, 4.46 (7.1%) in r²SCAN+rVV10, 5.67 (9.1%) in optB88-vdW and 4.88 (7.8%) in RPBE. So rev-vdW-DF2 missed our pass mark (the same).", "Against 15 barriers of small molecules on Ru, Rh, Ir and NiAl, derived from measurements (three are those of functionals that match molecular beams, one of them RPBE), the mean absolute error was 0.41 eV (46% of the mean size) in rev-vdW-DF2, 0.50 (55%) in r²SCAN+rVV10, 0.35 (39%) in optB88-vdW and 0.16 (18%) in RPBE. On average rev-vdW-DF2 put the 7 from the gas 0.56 eV (77%) too low, the 5 splittings on the surface 0.29 eV (31%) too low and the 3 recombinations 0.28 eV (22%) too high. In rev-vdW-DF2, 29 differences between them of over 0.2 eV (0.87 on average) were 58% off, and 86% had the right sign. So rev-vdW-DF2 missed our pass mark (0.2 eV and 25%, with differences under 50% off and 85% right in sign). RPBE met it. Trends between faces are barely tested. No measured case had a halogen, a precursor or a large ligand, or was on Mo or a silicide.", "Against 9 binding energies of H, O and small molecules on Ru, Rh and Ir, derived from measurements, the mean absolute error was 0.33 eV (29% of the mean size) in rev-vdW-DF2, 0.49 (43%) in r²SCAN+rVV10, 0.33 (29%) in optB88-vdW and 0.29 (25%) in RPBE. In rev-vdW-DF2, all of them were too strong. RPBE's error is mostly that of NH₃ and two alkanes, which it binds too weakly or not at all. In rev-vdW-DF2, 7 differences between them of over 0.2 eV (0.61 on average) were 25% off, and 100% had the right sign. So rev-vdW-DF2 missed our pass mark (0.2 eV and 25%, with differences under 50% off and 85% right in sign). Trends between faces are barely tested. No measured case had a halogen, a precursor or a large ligand, or was on Mo or a compound."], "this_network": {"fragments": 48, "steps": {"with a saddle": 57, "with no saddle on their lowest proposed path": 5, "with an estimated top": 4, "dropped, since a fragment of theirs falls apart by itself": 2}, "layers": 8}, "how_steps_are_given": "Each functional's list is the reaction energy and the barrier (electronic, in eV), and log10 of the rate constant per second at 200, 300 and 400 °C. All are for the bare face, and count from reactants that lie apart, so crowding changes them. A rate is the constant times each reactant's coverage, and a landing's is for one site at its dose's pressure. The bonds and the prefactor are rev-vdW-DF2's, and the prefactor goes with the electronic barrier at 300 °C. The lists of fastest steps rank only scissions, chosen transfers and desorption, and not additions or most other reverse steps, which may be faster.", "cycle": {"simulation": "rev-vdW-DF2's at 300 °C", "outcome": "self-limited growth; a dose converts or removes nearly all of the main solid within reach, so the amounts may depend on that assumed depth", "its last cycle's balance for each Mo atom, to two figures, without traces but with side reactions, which an endless supply of gas can make huge": "MoCl4(g) + 15 SiH2I2(g) → MoSi2(s) + 0.98 SiCl4(g) + 1.5 SiI4(g) + 1.8 SiHI3(g) + 8.3 SiI2(g) + 14 H2(g) + 0.57 I2(g)", "doubt": "For its gases to leave at 300 °C, the model's crowding has to weaken their binding: SiI2's by at least 1.2 eV, SiI4's by at least 1.1 eV and I2's by at least 1.6 eV. On a real face they may stay, or react in another way.", "route": "One closed route along that cycle's net flows, for one unit of MoSi2. Others run beside it, so its net reaction needn't be the balance.", "net": {"reaction": "MoCl4(g) + 6 SiH2I2(g) → MoSi2(s) + SiCl4(g) + 3 SiI4(g) + 6 H2(g)", "electronic energy, and free energy at 200, 300 and 400 °C with each gas at 1 bar, in eV": {"rev-vdW-DF2": [-4.48, -5.28, -5.41, -5.56], "r²SCAN+rVV10": [-4.17, -4.97, -5.1, -5.25], "optB88-vdW": [-3.85, -4.65, -4.78, -4.92], "RPBE": [-3.06, -3.86, -3.99, -4.14]}, "agreement": "The functionals agree on the sign at 300 °C, where they differ by up to 1.42 eV, or 29% of its mean size.", "by_other_methods": {"about": "Enthalpy at 298 K, partly from measurement. The gases and the solid's free atoms are in each method, in Gaussians, with rev-vdW-DF2's vibrations. The atoms condense by their elements' measured enthalpies of sublimation (CRC Handbook, 2000), and a compound forms from its elements in rev-vdW-DF2. It has no spin–orbit coupling, whose lowering of a heavy atom would put deposition further downhill. No rate or simulation uses it. Against the tabulated enthalpies of 12 reductions of gaseous halides and oxides by H₂, the mean absolute error was 0.46 eV (20% of the mean size) in ωB97M-V, 0.55 (23%) in ωB97M(2) and 0.35 (15%) in CCSD(T). So ωB97M-V missed our pass mark (0.5 eV and 15%). On the 26 reactions by which the slabs' methods were checked, the mean absolute error was 0.72 eV (21% of the mean size) in ωB97M-V, 0.85 (25%) in ωB97M(2) and 0.32 (9.4%) in CCSD(T). On the 3 that burn ligands, the mean absolute error was 1.68 eV (2.7% of the mean size) in ωB97M-V, 1.68 (2.7%) in ωB97M(2) and 0.32 (2.1%) in CCSD(T) (on the 1 that gave a value). No scored case had Rh or Ir.", "enthalpy_at_25_°C_eV": {"CCSD(T)": -5.67, "ωB97M-V": -5.33, "ωB97M(2)": -5.22}}}, "doses": [{"dose": "MoCl4", "sum": "MoCl4(g) + 4/3 Si* → 1/3 Mo3Si(s) + SiCl4(g)", "steps": [{"step": "MoCl4(g) → MoCl4*", "rev-vdW-DF2": [-5.08, 0.0, 3.7, 3.7, 3.6], "r²SCAN+rVV10": [-5.08, 0.0, 3.7, 3.7, 3.6], "optB88-vdW": [-4.99, 0.0, 3.7, 3.7, 3.6], "RPBE": [-3.08, 0.0, 3.7, 3.7, 3.6]}, {"step": "MoCl4* + Si* → MoCl3* + SiCl*", "rev-vdW-DF2": [0.81, 1.18, 0.9, 3.1, 4.7], "r²SCAN+rVV10": [0.67, 1.27, 0.0, 2.4, 4.0], "optB88-vdW": [0.79, 1.15, 1.3, 3.4, 4.9], "RPBE": [0.39, 1.12, 1.6, 3.6, 5.1], "bonds_at_the_saddle": "Mo–Cl 3.58 Å, Cl–Si 2.50 Å", "log10_prefactor": 13.5}, {"step": "MoCl3* → MoCl2* + Cl*", "note": "Its lowest proposed path only rose, with no saddle, so the barrier is a lower bound for that path.", "rev-vdW-DF2": [-0.01, 0.07, 11.7, 11.8, 11.9], "r²SCAN+rVV10": [0.03, 0.05, 11.8, 11.9, 12.0], "optB88-vdW": [-0.03, 0.06, 11.8, 11.9, 11.9], "RPBE": [-0.09, 0.07, 11.7, 11.8, 11.9], "log10_prefactor": 12.4}, {"step": "MoCl2* → MoCl* + Cl*", "rev-vdW-DF2": [0.58, 0.82, 4.2, 5.7, 6.8], "r²SCAN+rVV10": [0.88, 1.15, 0.7, 2.8, 4.3], "optB88-vdW": [0.52, 0.79, 4.5, 5.9, 7.0], "RPBE": [0.34, 0.67, 5.8, 7.0, 7.9], "bonds_at_the_saddle": "Mo–Cl 3.29 Å", "log10_prefactor": 12.9}, {"step": "MoCl* → Mo* + Cl*", "rev-vdW-DF2": [0.68, 0.84, 3.5, 5.0, 6.1], "r²SCAN+rVV10": [0.81, 0.96, 2.2, 4.0, 5.2], "optB88-vdW": [0.68, 0.85, 3.4, 4.9, 6.0], "RPBE": [0.89, 1.07, 1.0, 3.0, 4.4], "bonds_at_the_saddle": "Mo–Cl 3.49 Å", "log10_prefactor": 12.4}, {"step": "SiCl* + Cl* → SiCl2*", "rev-vdW-DF2": [0.3, 0.42, 7.6, 8.4, 9.0], "r²SCAN+rVV10": [0.27, 0.44, 7.5, 8.3, 8.9], "optB88-vdW": [0.32, 0.44, 7.5, 8.3, 8.8], "RPBE": [0.35, 0.5, 6.8, 7.7, 8.4], "bonds_at_the_saddle": "Cl–Si 2.73 Å", "log10_prefactor": 12.2}, {"step": "SiCl2* + Cl* → SiCl3*", "rev-vdW-DF2": [0.19, 0.24, 10.2, 10.6, 10.9], "r²SCAN+rVV10": [0.36, 0.37, 8.8, 9.5, 10.0], "optB88-vdW": [0.2, 0.2, 10.5, 10.9, 11.2], "RPBE": [0.32, 0.32, 9.3, 10.0, 10.4], "bonds_at_the_saddle": "Si–Cl 2.83 Å", "log10_prefactor": 12.7}, {"step": "SiCl3* + Cl* → SiCl4*", "rev-vdW-DF2": [0.46, 0.75, 4.3, 5.7, 6.7], "r²SCAN+rVV10": [0.47, 0.72, 4.6, 5.9, 6.9], "optB88-vdW": [0.45, 0.73, 4.5, 5.9, 6.9], "RPBE": [0.51, 0.75, 4.3, 5.7, 6.7], "bonds_at_the_saddle": "Si–Cl 4.05 Å", "log10_prefactor": 12.3}, {"step": "SiCl4* → SiCl4(g)", "rev-vdW-DF2": [1.82, 1.82, -3.1, 0.2, 2.4], "r²SCAN+rVV10": [1.62, 1.62, -0.9, 1.9, 3.9], "optB88-vdW": [1.85, 1.85, -3.3, -0.1, 2.2], "RPBE": [0.37, 0.37, 12.5, 13.0, 13.1], "log10_prefactor": 16.2}, {"step": "Mo* → Mo(s)", "reaction_energy_eV": {"rev-vdW-DF2": -1.89, "r²SCAN+rVV10": -2.04, "optB88-vdW": -1.8, "RPBE": -1.8}}, {"step": "1/2 Mo(s) + Si* → 1/2 MoSi2(s)", "times": "2", "reaction_energy_eV": {"rev-vdW-DF2": -0.36, "r²SCAN+rVV10": -0.43, "optB88-vdW": -0.25, "RPBE": -0.44}}, {"step": "3/5 MoSi2(s) → 1/5 Mo3Si(s) + Si*", "times": "5/3", "reaction_energy_eV": {"rev-vdW-DF2": 0.26, "r²SCAN+rVV10": 0.3, "optB88-vdW": 0.15, "RPBE": 0.34}}]}, {"dose": "SiH2I2", "sum": "1/3 Mo3Si(s) + 6 SiH2I2(g) → MoSi2(s) + 3 SiI4(g) + 6 H2(g) + 4/3 Si*", "steps": [{"step": "SiH2I2(g) → SiH2I2*", "times": "6", "rev-vdW-DF2": [-2.84, 0.0, 4.7, 4.6, 4.6], "r²SCAN+rVV10": [-2.76, 0.0, 4.7, 4.6, 4.6], "optB88-vdW": [-2.7, 0.0, 4.7, 4.6, 4.6], "RPBE": [-1.42, 0.0, 4.7, 4.6, 4.6]}, {"step": "SiH2I2* → SiHI2* + H*", "times": "6", "rev-vdW-DF2": [0.0, 7.1, 8.1, 8.8], "r²SCAN+rVV10": [0.02, 0.6, 6.5, 7.7, 8.5], "optB88-vdW": [-0.05, 0.48, 7.8, 8.7, 9.3], "RPBE": [0.02, 7.0, 8.1, 8.8], "bonds_at_the_saddle": "Si–H 3.36 Å", "log10_prefactor": 12.9}, {"step": "SiHI2* → SiI2* + H*", "times": "3", "rev-vdW-DF2": [0.24, 0.86, 4.7, 6.2, 7.3], "r²SCAN+rVV10": [0.37, 0.91, 4.3, 5.9, 7.0], "optB88-vdW": [0.26, 0.92, 4.1, 5.7, 6.9], "RPBE": [0.33, 0.84, 4.9, 6.4, 7.4], "bonds_at_the_saddle": "Si–H 2.07 Å", "log10_prefactor": 13.8}, {"step": "SiHI2* → SiHI* + I*", "times": "3", "rev-vdW-DF2": [0.15, 0.22, 10.5, 11.0, 11.2], "r²SCAN+rVV10": [0.12, 0.25, 10.3, 10.7, 11.1], "optB88-vdW": [0.12, 0.19, 10.9, 11.2, 11.5], "RPBE": [0.08, 0.23, 10.5, 10.9, 11.2], "bonds_at_the_saddle": "Si–I 4.22 Å", "log10_prefactor": 12.9}, {"step": "SiHI* → SiI* + H*", "times": "3", "note": "Its top isn't a converged saddle, but is held where a learned potential's was. In DFT further bonds parted beyond its top.", "rev-vdW-DF2": [-0.14, 0.0, 13.0, 13.0, 12.9], "r²SCAN+rVV10": [-0.15, 0.04, 12.6, 12.6, 12.6], "optB88-vdW": [-0.13, 0.02, 12.8, 12.7, 12.7], "RPBE": [-0.13, 0.06, 12.3, 12.3, 12.4], "log10_prefactor": 13.0}, {"step": "SiI* → Si* + I*", "times": "3", "note": "Its lowest proposed path had no saddle. Any further barrier is the height of a pose on that path over the lowest one.", "rev-vdW-DF2": [-0.36, 0.03, 11.9, 12.0, 12.0], "r²SCAN+rVV10": [-0.42, 0.0, 12.3, 12.2, 12.2], "optB88-vdW": [-0.4, 0.04, 11.8, 11.9, 11.9], "RPBE": [-0.36, 0.08, 11.4, 11.5, 11.6], "log10_prefactor": 12.2}, {"step": "SiI2* + I* → SiI3*", "times": "3", "rev-vdW-DF2": [0.27, 0.54, 6.8, 7.8, 8.5], "r²SCAN+rVV10": [0.19, 0.6, 6.2, 7.3, 8.1], "optB88-vdW": [0.27, 0.53, 6.9, 7.9, 8.6], "RPBE": [0.07, 0.56, 6.6, 7.6, 8.4], "bonds_at_the_saddle": "Si–I 2.93 Å", "log10_prefactor": 12.6}, {"step": "SiI3* + I* → SiI4*", "times": "3", "rev-vdW-DF2": [0.84, 1.14, 0.1, 2.2, 3.7], "r²SCAN+rVV10": [0.88, 1.19, -0.5, 1.7, 3.3], "optB88-vdW": [0.8, 1.08, 0.6, 2.6, 4.1], "RPBE": [0.85, 1.13, 0.2, 2.3, 3.7], "bonds_at_the_saddle": "I–Si 3.81 Å", "log10_prefactor": 12.2}, {"step": "SiI4* → SiI4(g)", "times": "3", "rev-vdW-DF2": [3.22, 3.22, -16.5, -10.7, -6.7], "r²SCAN+rVV10": [3.08, 3.08, -15.0, -9.5, -5.6], "optB88-vdW": [3.24, 3.24, -16.7, -10.8, -6.8], "RPBE": [1.49, 1.49, 2.0, 4.5, 6.3], "log10_prefactor": 17.6}, {"step": "5/4 Mo3Si(s) + Si* → 3/4 Mo5Si3(s)", "times": "4/15", "reaction_energy_eV": {"rev-vdW-DF2": -0.4, "r²SCAN+rVV10": -0.45, "optB88-vdW": -0.32, "RPBE": -0.5}}, {"step": "1/7 Mo5Si3(s) + Si* → 5/7 MoSi2(s)", "times": "7/5", "reaction_energy_eV": {"rev-vdW-DF2": -0.23, "r²SCAN+rVV10": -0.28, "optB88-vdW": -0.11, "RPBE": -0.3}}, {"step": "2 H* → H2*", "times": "6", "rev-vdW-DF2": [-0.14, 0.15, 11.0, 11.3, 11.5], "r²SCAN+rVV10": [-0.21, 0.1, 11.5, 11.7, 11.8], "optB88-vdW": [-0.1, 0.22, 10.3, 10.7, 11.0], "RPBE": [-0.2, 0.11, 11.4, 11.6, 11.8], "bonds_at_the_saddle": "H–H 1.38 Å", "log10_prefactor": 12.6}, {"step": "H2* → H2(g)", "times": "6", "rev-vdW-DF2": [0.61, 0.61, 8.6, 9.6, 10.3], "r²SCAN+rVV10": [0.69, 0.69, 7.7, 8.9, 9.7], "optB88-vdW": [9.3, 10.1, 10.7], "RPBE": [0.38, 0.38, 11.1, 11.6, 12.0], "log10_prefactor": 15.0}]}]}, "competing_reactions": {"fastest_steps_of_each_reactant_and_ligand": {"MoCl4*": [{"step": "MoCl4* → MoCl3* + Cl*", "rev-vdW-DF2": [0.39, 0.67, 6.2, 7.4, 8.3], "r²SCAN+rVV10": [0.32, 0.59, 7.0, 8.1, 8.9], "optB88-vdW": [0.33, 0.63, 6.6, 7.8, 8.6], "RPBE": [0.2, 0.57, 7.2, 8.3, 9.0], "bonds_at_the_saddle": "Mo–Cl 3.41 Å", "log10_prefactor": 13.3}, {"step": "MoCl4* + Si* → MoCl3* + SiCl*", "values": "as above"}, {"step": "MoCl4* + SiI3* → MoCl3* + SiClI3*", "rev-vdW-DF2": [0.9, 1.33, -0.9, 1.6, 3.3], "r²SCAN+rVV10": [0.85, 1.37, -1.3, 1.2, 3.0], "optB88-vdW": [0.82, 1.2, 0.4, 2.7, 4.3], "RPBE": [0.77, 1.37, -1.3, 1.2, 3.0], "bonds_at_the_saddle": "Mo–Cl 3.45 Å, Cl–Si 2.65 Å", "log10_prefactor": 13.3}, {"step": "MoCl4* → MoCl4(g)", "rev-vdW-DF2": [5.08, 5.08, -34.6, -25.4, -18.9], "r²SCAN+rVV10": [5.08, 5.08, -34.7, -25.4, -19.0], "optB88-vdW": [4.99, 4.99, -33.7, -24.6, -18.3], "RPBE": [3.08, 3.08, -13.3, -7.8, -4.0], "log10_prefactor": 19.3}], "SiH2I2*": [{"step": "SiH2I2* → SiH2I* + I*", "note": "In DFT further bonds parted beyond its top.", "rev-vdW-DF2": [-0.01, 0.17, 10.6, 11.0, 11.2], "r²SCAN+rVV10": [-0.07, 0.16, 10.7, 11.0, 11.3], "optB88-vdW": [-0.14, 0.17, 10.7, 11.0, 11.3], "RPBE": [-0.19, 0.18, 10.6, 10.9, 11.1], "bonds_at_the_saddle": "Si–I 2.96 Å", "log10_prefactor": 12.5}, {"step": "SiH2I2* → SiHI2* + H*", "values": "as above"}, {"step": "SiH2I2* → SiH2I2(g)", "rev-vdW-DF2": [2.84, 2.84, -13.0, -7.8, -4.2], "r²SCAN+rVV10": [2.76, 2.76, -12.1, -7.0, -3.6], "optB88-vdW": [2.7, 2.7, -11.5, -6.6, -3.1], "RPBE": [1.42, 1.42, 2.1, 4.7, 6.4], "log10_prefactor": 17.2}]}, "the_precursor_alone": {"about": "One dose and purge of the precursor on the clean face at 400 °C, in rev-vdW-DF2's simulation.", "gases_given_off_less_taken_up_per_nm2": {"MoCl4(g)": -13, "SiCl4(g)": 10, "MoCl3(g)": 0.29}, "left_on_each_nm2": {"MoCl4*": 2.5}, "doubt": "For its gases to leave at 400 °C, the model's crowding has to weaken their binding: MoCl3's by at least 2.2 eV. On a real face they may stay, or react in another way.", "one_of_its_routes": "MoCl4(g) → MoCl4*", "steps": [{"step": "MoCl4(g) → MoCl4*", "values": "as above"}]}, "by_thermodynamics": {"about": "Each reactant's most favourable overall reaction by itself or with the film, whatever its rate, among the calculated solids and this network's gases, by rev-vdW-DF2's free energy at 300 °C.", "MoCl4": {"reaction": "8/7 MoSi2(s) + MoCl4(g) → 3/7 Mo5Si3(s) + SiCl4(g)", "electronic energy, and free energy at 200, 300 and 400 °C with each gas at 1 bar, in eV": {"rev-vdW-DF2": [-2.18, -2.01, -1.98, -1.94], "r²SCAN+rVV10": [-2.03, -1.86, -1.82, -1.79], "optB88-vdW": [-2.17, -2.0, -1.96, -1.93], "RPBE": [-1.78, -1.61, -1.58, -1.54]}, "agreement": "The functionals agree on the sign at 300 °C, where they differ by up to 0.40 eV, or 22% of its mean size."}, "SiH2I2": {"reaction": "SiH2I2(g) → 1/2 Si(s) + 1/2 SiI4(g) + H2(g)", "electronic energy, and free energy at 200, 300 and 400 °C with each gas at 1 bar, in eV": {"rev-vdW-DF2": [-0.11, -0.29, -0.32, -0.35], "r²SCAN+rVV10": [-0.06, -0.24, -0.27, -0.3], "optB88-vdW": [-0.1, -0.27, -0.3, -0.34], "RPBE": [0.06, -0.11, -0.14, -0.17]}, "agreement": "The functionals agree on the sign at 300 °C, where they differ by up to 0.18 eV, or 70% of its mean size."}}, "decomposition_in_the_gas": {"method": "Single points in Gaussian bases in our DFT code, on PBE0-D3(BJ) structures, for the single steps that a search with the learned potential OrbMol-v2 found likeliest. Saddles have transition-state theory's rates, and bonds that break without one a ceiling, from rejoining at every collision. The rates are for 10 Pa of the vapour in 100 Pa of N2, and are forward ones alone, so less is lost where the products rejoin. Surfaces, chains and routes of several steps aren't counted, and can be far faster. Against 5 measured rates of silanes' and aluminium alkyls' eliminations at high pressure, the rates were off by a mean factor of 18.1 in ωB97M-V, 19.8 in PBE0-D3(BJ) and 86.0 in r²SCAN-D4. As free-energy barriers, in ωB97M-V, 8 differences between them of over 0.2 eV (0.68 on average) were 29% off, and 100% had the right sign. So ωB97M-V missed our pass mark (tenfold, with differences under 50% off and 85% right in sign). No transition metal's rate was checked, nor the slowing at low pressure. These rates aren't in the simulation.", "MoCl4": {"fastest_at_400_°C": "MoCl4 → MoCl3 + Cl", "log10 of a ceiling on the calculated channels' forward rate per second at 200, 300 and 400 °C": {"ωB97M-V": [-19.1, -13.3, -9.4], "PBE0-D3(BJ)": [-20.2, -14.2, -10.2], "r²SCAN-D4": [-22.6, -16.1, -11.7], "ωB97M(2)": [-20.0, -14.1, -10.0], "CCSD(T)": [-18.8, -13.1, -9.2]}}, "SiH2I2": {"fastest_at_400_°C": "SiH2I2 → SiHI + HI", "log10 of the calculated channels' forward rate per second at 200, 300 and 400 °C": {"ωB97M-V": [-13.2, -8.7, -5.7], "PBE0-D3(BJ)": [-14.2, -9.5, -6.2], "r²SCAN-D4": [-14.1, -9.3, -6.1], "ωB97M(2)": [-13.8, -9.3, -6.1], "CCSD(T)": [-13.5, -9.0, -5.8]}}}}, "simulated_growth": {"about": "Simulated every 25 °C. Growth is the metal's atoms a nm² in the last cycle, and counts from 0.15. It's unlimited, as in chemical vapour deposition, if it's over 30 or if a dose of the precursor by itself still deposits over a quarter as much after 200 to 1,900 s of it, on the shared steps, which lack any traps or routes that this cycle's add. That deposit may then still be changing, by tenfold or more. What one reactant deposits otherwise is named at about that share, and etching is a net loss of the metal. Such rates assume an endless supply of gas. Self-limited growth needn't be saturated, since the cycle may clear the residues that stop a reactant by itself. A window is where growth is self-limited, the metal's share of the deposit is within 9 at.% of the film's, the precursor doesn't go on depositing with its residues, and no foreign solid is named. One is named only if it's favoured at the end of every dose (in unlimited growth, of the precursor's), among the elements and the incomplete set of compounds, nearly all binary, that were calculated. The face also has to hold over one atom a nm² of each of its foreign elements, even if only in whole ligands, so a solid may be favoured within a window too. Of several, the one that gains most for each of its atoms is named, though another may be more stable. All four functionals put every checked deposition from a halide, a carbonyl or RuO4 too far uphill, by about half of its enthalpy's mean size, so a lack of growth, or etching, may be false even where they agree.", "doubt": "MoCl3 leaves as fast as its vapour pressure in the model allows at 350 °C in rev-vdW-DF2; 350 to 450 °C in r²SCAN+rVV10. That rate is an upper bound, and the pressure can be several powers of ten off, so any etching, onset or end of growth there is unsure. In rev-vdW-DF2 at 275 to 400 °C a dose converts or removes nearly all of the main solid in the one layer within reach, so with a deeper reach it might go on.", "rev-vdW-DF2": {"°C": [100, 150, 200, 250, 300, 350, 400], "Mo in a cycle": [0, 0.054, 0.76, 7.2, 17, 24, 25], "Si in a cycle": [0, 0.11, 1.5, 14, 34, 48, 51], "Mo from the precursor alone": [0, 0.027, 0.0078, 0.02, 0, 0, 0], "at_150_°C_where_the_cycles_give_no_growth": {"left_on_each_nm2": {"Si*": 14, "MoCl4*": 2.9}}}, "r²SCAN+rVV10": {"outcomes": {"50 to 250 °C": "no growth of MoSi2", "325 to 650 °C": "self-limited growth; a dose converts or removes nearly all of the main solid within reach, so the amounts may depend on that assumed depth"}, "°C": [100, 150, 200, 250, 300, 350, 400], "Mo in a cycle": [0, 0, 0, 0.12, 1.1, 17, 17], "Si in a cycle": [0, 0, 0.0089, 0.24, 2.3, 33, 35], "Mo from the precursor alone": [0, 0, 0, 0, 0.0059, 0, 0], "at_250_°C_where_the_cycles_give_no_growth": {"left_on_each_nm2": {"Si*": 14, "MoCl4*": 2.5, "MoCl2*": 0.12}, "most_limiting_step": "SiCl2* → SiCl2(g), in the dose and purge of SiH2I2. Its barrier on the bare face is 2.92 eV. Made ten times faster both ways, it raises the growth a few cycles later from 0.12 to 0.28, the most of 22 tried that pile up no residue. Over the last 20 of 200 more cycles the mean growth is 0.28 with that haste, and 0.12 without."}}, "optB88-vdW": {"outcomes": {"50 to 125 °C": "no growth of MoSi2", "250 to 650 °C": "self-limited growth; a dose converts or removes nearly all of the main solid within reach, so the amounts may depend on that assumed depth"}, "°C": [100, 150, 200, 250, 300, 350, 400], "Mo in a cycle": [0, 0.16, 1.4, 13, 20, 24, 25], "Si in a cycle": [0, 0.32, 2.9, 26, 40, 49, 51], "Mo from the precursor alone": [0.0064, 0.015, 0.01, 0, 0, 0, 0], "at_125_°C_where_the_cycles_give_no_growth": {"left_on_each_nm2": {"Si*": 14, "MoCl4*": 3.0}, "most_limiting_step": "SiCl* + Cl* → SiCl2*, in the dose and purge of SiH2I2. Its barrier on the bare face is 0.44 eV. Made ten times faster both ways, it raises the growth a few cycles later from 0.022 to 0.036, the most of 21 tried that pile up no residue. Over the last 20 of 200 more cycles the mean growth is 0.036 with that haste, and 0.022 without."}}, "RPBE": {"outcomes": {"50 to 125 °C": "no growth of MoSi2", "275 to 500 °C": "self-limited growth; a dose converts or removes nearly all of the main solid within reach, so the amounts may depend on that assumed depth", "525 to 650 °C": "etching; a dose converts or removes nearly all of the main solid within reach, so the amounts may depend on that assumed depth"}, "°C": [100, 150, 200, 250, 300, 350, 400], "Mo in a cycle": [0.008, 0.24, 2.2, 8.1, 12, 13, 13], "Si in a cycle": [0.016, 0.48, 4.5, 16, 24, 27, 27], "Mo from the precursor alone": [0, 0, 0, 0, 0, -0.033, "etches all within reach"], "at_125_°C_where_the_cycles_give_no_growth": {"left_on_each_nm2": {"Si*": 14, "MoCl2*": 2.2, "MoCl4*": 0.75}, "most_limiting_step": "MoCl* → Mo* + Cl*, in the dose and purge of MoCl4. Its barrier on the bare face is 1.07 eV. Made ten times faster both ways, it raises the growth a few cycles later from 0.054 to 0.26, the most of 19 tried that pile up no residue. Over the last 20 of 200 more cycles the mean growth is 0.26 with that haste, and 0.054 without. It makes a bare adatom, which real growth may not need."}}, "rev-vdW-DF2, if every adsorbate crowds every other": {"50 to 225 °C": "no growth of MoSi2", "425 to 650 °C": "self-limited growth; a dose converts or removes nearly all of the main solid within reach, so the amounts may depend on that assumed depth"}, "rev-vdW-DF2, if a metal atom can join or leave the film with one halogen, as at a kink": {"50 to 150 °C": "no growth of MoSi2", "275 to 650 °C": "self-limited growth; a dose converts or removes nearly all of the main solid within reach, so the amounts may depend on that assumed depth"}}, "one_simulated_cycle": {"about": "Cycle 4 of rev-vdW-DF2's simulation at 300 °C, on each nm². Only the largest amounts are given.", "doses": [{"dose": "MoCl4", "gases_given_off_less_taken_up": {"MoCl4(g)": -17, "SiCl4(g)": 17, "SiCl2(g)": 0.3}, "left_after_its_purge": {"MoCl4*": 2.5}, "change_in_solids": {"Mo3Si(s)": 6.5, "MoSi2(s)": -5.0, "Mo(s)": 2.4}}, {"dose": "SiH2I2", "gases_given_off_less_taken_up": {"SiH2I2(g)": -250, "H2(g)": 240, "SiI2(g)": 140, "SiHI3(g)": 31, "SiI4(g)": 26, "I2(g)": 9.9, "SiCl2(g)": 0.33}, "left_after_its_purge": {"Si*": 14, "MoCl4*": 2.3, "Cl*": 0.19}, "change_in_solids": {"MoSi2(s)": 22, "Mo3Si(s)": -6.5, "Mo(s)": -2.4}}]}, "simulated_window_up_to_400_°C": {"rev-vdW-DF2": "175 to 400 °C", "r²SCAN+rVV10": "275 to 400 °C", "optB88-vdW": "150 to 400 °C", "RPBE": "150 to 400 °C", "agreement": "All have one, and share 275 to 400 °C.", "rev-vdW-DF2, if every adsorbate crowds every other": "250 to 400 °C", "rev-vdW-DF2, if a metal atom can join or leave the film with one halogen, as at a kink": "175 to 400 °C", "caveat": "Within rev-vdW-DF2's window, a long dose of the precursor by itself favours solid MoCl2. It might go on decomposing on that solid, which the model can't show, so a real window may end far lower."}}